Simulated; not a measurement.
{"formula": "Ba3Ru2O7", "space_group": "Cmmm", "property": "relaxed structure and formation energy", "method": {"name": "r²SCAN+rVV10", "program": "dft", "known_error": "On layered crystals in our tests, it missed measured formation enthalpies by 0.08 eV per atom and volumes by 1.9% on average. Its competing phases and elements may have used any of our builds. Put on one zero, their energies agreed within 0.13 meV per atom in nine of ten, but about one magnetic run in fifty ended in another state."}, "notes": ["A learned potential took the relaxation's first steps, and DFT finished it. No distortion of lower symmetry was looked for, except any that an order of spins or orbitals brings, so the crystal may be unstable against one.", "The hull is built from a list of measured and predicted phases of these elements, in the same method. Most of those were relaxed by a learned potential and then loosely by DFT, which in a few left the potential's cell as it was.", "In our tests the cohesive energies of 22 transition metals missed by 0.4 eV per atom on average, and a compound carries its elements' errors in proportion.", "The states at the Fermi level are averaged over about 0.1 eV.", "A label such as Ba1 counts that element's sites, in the structure's order.", "The formation energy is relative to bcc Ba, hcp Ru and O₂ molecules.", "Without a U, r²SCAN+rVV10 can turn an insulating oxide or halide with moments into a metal.", "The calculation leaves out spin–orbit coupling, which is strong on Ru, and can change or remove the moments, and with them the order and any gap.", "r²SCAN+rVV10 can give a metal moments that are too large, or that the real one lacks, and can choose the wrong order."], "caution": "Some of these results are doubtful; see the notes after them.", "values": {"formation_energy_eV_per_atom": -2.201, "energy_above_hull_meV_per_atom": 65, "cohesive_energy_eV_per_atom": 5.54, "band_gap_eV": 0.0, "states_at_fermi_level_per_eV_per_atom": 0.17, "unenhanced_sommerfeld_coefficient_mJ_per_K2_per_mol_of_atoms": 0.4, "density_g_per_cm3": 7.02, "volume_Å3_per_atom": 14.32, "magnetic_order": "ferromagnetic", "kind_of_order_is_decided_in_this_method": false, "net_moment_μB_per_formula_unit": 4.2, "dimensions_of_bonding": 3, "is_polar": false, "nearest_neighbours_Å": {"Ru–O": 1.98, "Ba–O": 2.71}, "neighbours": {"Ba1": "12 O (8 at 2.83 and 4 at 2.87 Å) [BaO₁₂ cuboctahedron]", "Ba2": "10 O (8 at 2.71 to 2.83 and 2 at 3.49 Å) and 4 Ru at 3.38 Å", "Ru": "6 O (3 at 1.98 and 3 at 2.02 Å) [RuO₆ octahedron]", "O1, O2 and O3": "2 Ru at 1.98 to 2.02 Å (179 to 180° apart) and 4 Ba at 2.71 to 2.87 Å", "O4": "1 Ru at 1.98 Å and 6 Ba (4 at 2.83 and 2 at 3.49 Å)"}, "shortest_distances_of_other_pairs_Å": {"Ba–Ba": 3.61, "Ru–Ru": 3.96}, "lowest_mixture_of_other_formulas": [{"formula": "Ba4Ru3O10", "space_group": "Cmce", "share_of_atoms": 0.708, "formation_energy_eV_per_atom": -2.225, "structure_is_from": "the Materials Project"}, {"formula": "Ba2RuO4", "space_group": "I4/mmm", "share_of_atoms": 0.292, "formation_energy_eV_per_atom": -2.369, "structure_is_from": "the Materials Project"}], "energy_above_that_mixture_meV_per_atom": 65}, "structure": {"cell": {"a": 4.038, "b": 21.51, "c": 3.958}, "sites": [["Ba", "2a", 0, 0, 0], ["Ba", "4i", 0, 0.1803, 0], ["Ru", "4j", 0, 0.4059, 0.5], ["O", "2c", 0.5, 0, 0.5], ["O", "4i", 0, 0.4054, 0], ["O", "4j", 0, 0.094, 0.5], ["O", "4j", 0, 0.314, 0.5]], "relaxed_in": "r²SCAN+rVV10", "before_relaxation": {"source": "a calculated one from the Alexandria database", "space_group": "Cmmm", "cell": {"a": 4.105, "b": 22.751, "c": 4.023}, "sites": [["Ba", "2a", 0, 0, 0], ["Ba", "4i", 0, 0.1731, 0], ["Ru", "4j", 0, 0.4095, 0.5], ["O", "2c", 0.5, 0, 0.5], ["O", "4i", 0, 0.4091, 0], ["O", "4j", 0, 0.0908, 0.5], ["O", "4j", 0, 0.3211, 0.5]]}}, "notes_on_the_results": {"notes": ["Through its 12 O, Ba1 shares faces with 6 Ba and 8 Ru, and corners with 12 Ba. Through its 10 O, Ba2 shares faces with 7 Ba and 4 Ru, edges with 4 Ba, and corners with 8 Ba and 2 Ru. Through its 6 O, Ru shares faces with 8 Ba, and corners with 2 Ba and 5 Ru (Ru–O–Ru 179 to 180°).", "The strongest bonds, judged by their lengths, form layers, but the longer bonds between those, of which the shortest is Ba–O at 3.49 Å, add up to enough for the network to count as three-dimensional. They wouldn't if all were about 0.1 Å longer, so calling it three-dimensional says little about how firmly the layers hold.", "Another structure of this formula, one built by analogy with a form of Sr₃Ru₂O₇, in space group I4/mmm, lies 62 meV per atom below the crystal. That structure has a formation energy of −2.263 eV per atom and 14.2 Å³ per atom, and is listed with 12 atoms in its primitive cell. On its own mesh of k-points, that structure's gap is zero in r²SCAN+rVV10 (a full calculation may find another magnetic order, and a gap that differs by about 1 eV).", "The magnetic order is undecided, since the lowest states are too close to rank with confidence.", "Its electrons could fill whole bands, but these overlap the next by at least 1.74 eV."]}, "run_times": {"relaxation_and_ground_state": ["The learned potential PET-MAD, first guess at the structure, which DFT may not use (12 atoms): 16 s on 4 vCPUs (AMD EPYC).", "r²SCAN+rVV10 single point, 4 runs (12 atoms): from 9 s (144 k-points, light settings) to 22 s (144 k-points, spin-polarised, light settings) on 4 vCPUs (AMD EPYC), summing to 60 s.", "r²SCAN+rVV10 single point, 18 runs (spin-polarised): from 8 s (24 atoms, 100 k-points, light settings) to 30 s (24 atoms, 264 k-points) on 16 vCPUs (AMD EPYC), summing to 4.0 min.", "r²SCAN+rVV10 relaxation, 3 runs (spin-polarised): from 23 s (12 atoms, 224 k-points, 7 steps) to 54 s (24 atoms, 264 k-points, 5 steps) on 16 vCPUs (AMD EPYC), summing to 1.7 min.", "r²SCAN+rVV10 single point with band energies (12 atoms, 528 k-points, bands at 212 k-points, spin-polarised): 24 s on 16 vCPUs (AMD EPYC).", "Together these used 1.7 vCPU-hours."]}}